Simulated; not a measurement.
{"series": "on α-cristobalite SiO₂(101) with 4.9 single silanols per nm²: MMe₄ binds at O–H and loses Me as CH₄", "what_changes": "the central atom M", "about": "These values are gathered from the members' own records, and the series may have further members that aren't given here. A pair of members is compared in the methods that have both. The methods disagree on it if two put it in opposite orders, each by more than any stated margin, and it's otherwise too close to tell if one is within that margin. Signs are counted likewise. A percentage is null where the mean size is within the margin. Agreement between methods doesn't show that they're right.", "quantities": [{"quantity": "the barrier from the lowest earlier minimum on the surface to the saddle, in eV", "methods_and_checks": ["Plane-wave PAW DFT on slabs in VASP 6.6.1, with no zero-point terms. A learned potential proposed the structures, r²SCAN+rVV10 converged them, and any other method is a single point on those. This sort of step missed our check against measurements. Against 4 measured apparent activation energies, of silanes with silica's OH and of water with Al–CH₃, with zero-point terms added, r²SCAN+rVV10 was off by 0.27 eV on average (31% of their mean size), and too low in 2. On the same structures the error was 0.26 eV (30%) in HSE06-D3(BJ), 0.28 eV (33%) in rev-vdW-DF2, 0.48 eV (56%) in RPBE. Of 5 differences over 0.3 eV between those cases, r²SCAN+rVV10 had the right sign in 3, and was off by 0.45 eV (55%) on average. One reference was measured in supercritical CO₂, and one is our slope through two measured rates. No barrier of a metal precursor, or on a nitride, was checked. As a rough test of energies, one molecule's ligand exchanges in r²SCAN+rVV10 released this share of a whole cycle's measured heat, which includes the film's condensation: 72% for Al₂O₃. These checks, and any counts of repeated searches, are from calculations in our DFT code, another code. On our DFT code's structures for 81 cases, VASP's barriers and energies differed from that code's by a mean 0.016 eV in r²SCAN+rVV10 (1.4% of their mean size), by 0.009 eV or less in HSE06-D3(BJ) and RPBE (under 1%), and by 0.031 eV in rev-vdW-DF2 (3%). In the 38 quickest of 64 cases that were repeated whole, r²SCAN+rVV10's values differed by a median 0.013 eV (1%). But three of those searches ended with another path or site, and had values up to fourfold, or 1.5 eV, apart. RPBE has no dispersion term, so can put a state that dispersion binds, as it does a large adsorbed molecule, far too high. The methods' agreement is therefore also counted without it. A value “on a cluster” is a hybrid's on the slab, corrected to the named method on a cluster that is cut from it, and so isn't independent of that hybrid's."], "members": [{"member": "Ge", "r²SCAN+rVV10": 1.58, "CCSD(T) on a cluster": 1.87, "HSE06-D3(BJ)": 1.72, "rev-vdW-DF2": 1.48, "RPBE": 1.81, "ωB97M-V on a cluster": 1.73}, {"member": "Si", "r²SCAN+rVV10": 1.8, "CCSD(T) on a cluster": 2.01, "HSE06-D3(BJ)": 1.91, "rev-vdW-DF2": 1.69, "RPBE": 2.07, "ωB97M-V on a cluster": 1.91}, {"member": "Sn", "r²SCAN+rVV10": 1.12, "CCSD(T) on a cluster": 1.39, "HSE06-D3(BJ)": 1.23, "rev-vdW-DF2": 1.05, "RPBE": 1.34, "ωB97M-V on a cluster": 1.32}], "agreement": {"margin": 0.03, "all methods but CCSD(T) on a cluster and RPBE and ωB97M-V on a cluster": {"on_each_member's_sign": {"agree": 3, "disagree": 0}, "on_each_pair's_order": {"agree": 3, "disagree": 0}}, "all methods": {"on_each_member's_sign": {"agree": 3, "disagree": 0}, "on_each_pair's_order": {"agree": 3, "disagree": 0}}, "HSE06-D3(BJ) against r²SCAN+rVV10": {"on_each_member's_sign": {"agree": 3, "disagree": 0}, "on_each_pair's_order": {"agree": 3, "disagree": 0}, "mean_difference": 0.12, "mean_absolute_difference_as_percent_of_the_mean_size": 8.0, "mean_absolute_difference_in_changes_between_members_as_percent_of_their_mean_size": 4.4}, "rev-vdW-DF2 against r²SCAN+rVV10": {"on_each_member's_sign": {"agree": 3, "disagree": 0}, "on_each_pair's_order": {"agree": 3, "disagree": 0}, "mean_difference": -0.0933, "mean_absolute_difference_as_percent_of_the_mean_size": 6.2, "mean_absolute_difference_in_changes_between_members_as_percent_of_their_mean_size": 5.9}, "CCSD(T) on a cluster against r²SCAN+rVV10": {"on_each_member's_sign": {"agree": 3, "disagree": 0}, "on_each_pair's_order": {"agree": 3, "disagree": 0}, "mean_difference": 0.257, "mean_absolute_difference_as_percent_of_the_mean_size": 17.1, "mean_absolute_difference_in_changes_between_members_as_percent_of_their_mean_size": 11.8}, "RPBE against r²SCAN+rVV10": {"on_each_member's_sign": {"agree": 3, "disagree": 0}, "on_each_pair's_order": {"agree": 3, "disagree": 0}, "mean_difference": 0.24, "mean_absolute_difference_as_percent_of_the_mean_size": 16.0, "mean_absolute_difference_in_changes_between_members_as_percent_of_their_mean_size": 7.4}, "ωB97M-V on a cluster against r²SCAN+rVV10": {"on_each_member's_sign": {"agree": 3, "disagree": 0}, "on_each_pair's_order": {"agree": 3, "disagree": 0}, "mean_difference": 0.153, "mean_absolute_difference_as_percent_of_the_mean_size": 10.2, "mean_absolute_difference_in_changes_between_members_as_percent_of_their_mean_size": 13.2}}}, {"quantity": "the largest rise on the whole way from the reactants to the products, any desorption included, in eV", "methods_and_checks": ["Plane-wave PAW DFT on slabs in VASP 6.6.1, with no zero-point terms. A learned potential proposed the structures, r²SCAN+rVV10 converged them, and any other method is a single point on those. This sort of step missed our check against measurements. Against 4 measured apparent activation energies, of silanes with silica's OH and of water with Al–CH₃, with zero-point terms added, r²SCAN+rVV10 was off by 0.27 eV on average (31% of their mean size), and too low in 2. On the same structures the error was 0.26 eV (30%) in HSE06-D3(BJ), 0.28 eV (33%) in rev-vdW-DF2, 0.48 eV (56%) in RPBE. Of 5 differences over 0.3 eV between those cases, r²SCAN+rVV10 had the right sign in 3, and was off by 0.45 eV (55%) on average. One reference was measured in supercritical CO₂, and one is our slope through two measured rates. No barrier of a metal precursor, or on a nitride, was checked. As a rough test of energies, one molecule's ligand exchanges in r²SCAN+rVV10 released this share of a whole cycle's measured heat, which includes the film's condensation: 72% for Al₂O₃. These checks, and any counts of repeated searches, are from calculations in our DFT code, another code. On our DFT code's structures for 81 cases, VASP's barriers and energies differed from that code's by a mean 0.016 eV in r²SCAN+rVV10 (1.4% of their mean size), by 0.009 eV or less in HSE06-D3(BJ) and RPBE (under 1%), and by 0.031 eV in rev-vdW-DF2 (3%). In the 38 quickest of 64 cases that were repeated whole, r²SCAN+rVV10's values differed by a median 0.013 eV (1%). But three of those searches ended with another path or site, and had values up to fourfold, or 1.5 eV, apart. RPBE has no dispersion term, so can put a state that dispersion binds, as it does a large adsorbed molecule, far too high. The methods' agreement is therefore also counted without it. A value “on a cluster” is a hybrid's on the slab, corrected to the named method on a cluster that is cut from it, and so isn't independent of that hybrid's."], "members": [{"member": "Ge", "r²SCAN+rVV10": 1.58, "CCSD(T) on a cluster": 1.87, "HSE06-D3(BJ)": 1.72, "rev-vdW-DF2": 1.48, "RPBE": 2.05, "ωB97M-V on a cluster": 1.73}, {"member": "Si", "r²SCAN+rVV10": 1.8, "CCSD(T) on a cluster": 2.01, "HSE06-D3(BJ)": 1.91, "rev-vdW-DF2": 1.69, "RPBE": 2.3, "ωB97M-V on a cluster": 1.91}, {"member": "Sn", "r²SCAN+rVV10": 1.12, "CCSD(T) on a cluster": 1.39, "HSE06-D3(BJ)": 1.23, "rev-vdW-DF2": 1.05, "RPBE": 1.6, "ωB97M-V on a cluster": 1.32}], "agreement": {"margin": 0.03, "all methods but CCSD(T) on a cluster and RPBE and ωB97M-V on a cluster": {"on_each_member's_sign": {"agree": 3, "disagree": 0}, "on_each_pair's_order": {"agree": 3, "disagree": 0}}, "all methods": {"on_each_member's_sign": {"agree": 3, "disagree": 0}, "on_each_pair's_order": {"agree": 3, "disagree": 0}}, "HSE06-D3(BJ) against r²SCAN+rVV10": {"on_each_member's_sign": {"agree": 3, "disagree": 0}, "on_each_pair's_order": {"agree": 3, "disagree": 0}, "mean_difference": 0.12, "mean_absolute_difference_as_percent_of_the_mean_size": 8.0, "mean_absolute_difference_in_changes_between_members_as_percent_of_their_mean_size": 4.4}, "rev-vdW-DF2 against r²SCAN+rVV10": {"on_each_member's_sign": {"agree": 3, "disagree": 0}, "on_each_pair's_order": {"agree": 3, "disagree": 0}, "mean_difference": -0.0933, "mean_absolute_difference_as_percent_of_the_mean_size": 6.2, "mean_absolute_difference_in_changes_between_members_as_percent_of_their_mean_size": 5.9}, "CCSD(T) on a cluster against r²SCAN+rVV10": {"on_each_member's_sign": {"agree": 3, "disagree": 0}, "on_each_pair's_order": {"agree": 3, "disagree": 0}, "mean_difference": 0.257, "mean_absolute_difference_as_percent_of_the_mean_size": 17.1, "mean_absolute_difference_in_changes_between_members_as_percent_of_their_mean_size": 11.8}, "RPBE against r²SCAN+rVV10": {"on_each_member's_sign": {"agree": 3, "disagree": 0}, "on_each_pair's_order": {"agree": 3, "disagree": 0}, "mean_difference": 0.483, "mean_absolute_difference_as_percent_of_the_mean_size": 32.2, "mean_absolute_difference_in_changes_between_members_as_percent_of_their_mean_size": 4.4}, "ωB97M-V on a cluster against r²SCAN+rVV10": {"on_each_member's_sign": {"agree": 3, "disagree": 0}, "on_each_pair's_order": {"agree": 3, "disagree": 0}, "mean_difference": 0.153, "mean_absolute_difference_as_percent_of_the_mean_size": 10.2, "mean_absolute_difference_in_changes_between_members_as_percent_of_their_mean_size": 13.2}}}, {"quantity": "the saddle's energy from the gas, in eV", "methods_and_checks": ["Plane-wave PAW DFT on slabs in VASP 6.6.1, with no zero-point terms. A learned potential proposed the structures, r²SCAN+rVV10 converged them, and any other method is a single point on those. This sort of step missed our check against measurements. Against 4 measured apparent activation energies, of silanes with silica's OH and of water with Al–CH₃, with zero-point terms added, r²SCAN+rVV10 was off by 0.27 eV on average (31% of their mean size), and too low in 2. On the same structures the error was 0.26 eV (30%) in HSE06-D3(BJ), 0.28 eV (33%) in rev-vdW-DF2, 0.48 eV (56%) in RPBE. Of 5 differences over 0.3 eV between those cases, r²SCAN+rVV10 had the right sign in 3, and was off by 0.45 eV (55%) on average. One reference was measured in supercritical CO₂, and one is our slope through two measured rates. No barrier of a metal precursor, or on a nitride, was checked. As a rough test of energies, one molecule's ligand exchanges in r²SCAN+rVV10 released this share of a whole cycle's measured heat, which includes the film's condensation: 72% for Al₂O₃. These checks, and any counts of repeated searches, are from calculations in our DFT code, another code. On our DFT code's structures for 81 cases, VASP's barriers and energies differed from that code's by a mean 0.016 eV in r²SCAN+rVV10 (1.4% of their mean size), by 0.009 eV or less in HSE06-D3(BJ) and RPBE (under 1%), and by 0.031 eV in rev-vdW-DF2 (3%). In the 38 quickest of 64 cases that were repeated whole, r²SCAN+rVV10's values differed by a median 0.013 eV (1%). But three of those searches ended with another path or site, and had values up to fourfold, or 1.5 eV, apart. RPBE has no dispersion term, so can put a state that dispersion binds, as it does a large adsorbed molecule, far too high. The methods' agreement is therefore also counted without it. A value “on a cluster” is a hybrid's on the slab, corrected to the named method on a cluster that is cut from it, and so isn't independent of that hybrid's."], "members": [{"member": "Ge", "r²SCAN+rVV10": 1.13, "CCSD(T) on a cluster": 1.36, "HSE06-D3(BJ)": 1.21, "rev-vdW-DF2": 1.09, "RPBE": 2.05, "ωB97M-V on a cluster": 1.22}, {"member": "Si", "r²SCAN+rVV10": 1.37, "CCSD(T) on a cluster": 1.55, "HSE06-D3(BJ)": 1.42, "rev-vdW-DF2": 1.3, "RPBE": 2.3, "ωB97M-V on a cluster": 1.44}, {"member": "Sn", "r²SCAN+rVV10": 0.61, "CCSD(T) on a cluster": 0.85, "HSE06-D3(BJ)": 0.68, "rev-vdW-DF2": 0.62, "RPBE": 1.6, "ωB97M-V on a cluster": 0.77}], "agreement": {"margin": 0.03, "all methods but CCSD(T) on a cluster and RPBE and ωB97M-V on a cluster": {"on_each_member's_sign": {"agree": 3, "disagree": 0}, "on_each_pair's_order": {"agree": 3, "disagree": 0}}, "all methods": {"on_each_member's_sign": {"agree": 3, "disagree": 0}, "on_each_pair's_order": {"agree": 3, "disagree": 0}}, "HSE06-D3(BJ) against r²SCAN+rVV10": {"on_each_member's_sign": {"agree": 3, "disagree": 0}, "on_each_pair's_order": {"agree": 3, "disagree": 0}, "mean_difference": 0.0667, "mean_absolute_difference_as_percent_of_the_mean_size": 6.4, "mean_absolute_difference_in_changes_between_members_as_percent_of_their_mean_size": 3.9}, "rev-vdW-DF2 against r²SCAN+rVV10": {"on_each_member's_sign": {"agree": 3, "disagree": 0}, "on_each_pair's_order": {"agree": 3, "disagree": 0}, "mean_difference": -0.0333, "mean_absolute_difference_as_percent_of_the_mean_size": 3.9, "mean_absolute_difference_in_changes_between_members_as_percent_of_their_mean_size": 10.5}, "CCSD(T) on a cluster against r²SCAN+rVV10": {"on_each_member's_sign": {"agree": 3, "disagree": 0}, "on_each_pair's_order": {"agree": 3, "disagree": 0}, "mean_difference": 0.217, "mean_absolute_difference_as_percent_of_the_mean_size": 20.9, "mean_absolute_difference_in_changes_between_members_as_percent_of_their_mean_size": 7.9}, "RPBE against r²SCAN+rVV10": {"on_each_member's_sign": {"agree": 3, "disagree": 0}, "on_each_pair's_order": {"agree": 3, "disagree": 0}, "mean_difference": 0.947, "mean_absolute_difference_as_percent_of_the_mean_size": 91.3, "mean_absolute_difference_in_changes_between_members_as_percent_of_their_mean_size": 9.2}, "ωB97M-V on a cluster against r²SCAN+rVV10": {"on_each_member's_sign": {"agree": 3, "disagree": 0}, "on_each_pair's_order": {"agree": 3, "disagree": 0}, "mean_difference": 0.107, "mean_absolute_difference_as_percent_of_the_mean_size": 10.3, "mean_absolute_difference_in_changes_between_members_as_percent_of_their_mean_size": 11.8}}}, {"quantity": "the adsorption energy, in eV", "methods_and_checks": ["Plane-wave PAW DFT on slabs in VASP 6.6.1, with no zero-point terms. A learned potential proposed the structures, r²SCAN+rVV10 converged them, and any other method is a single point on those. This sort of step missed our check against measurements. Against 4 measured apparent activation energies, of silanes with silica's OH and of water with Al–CH₃, with zero-point terms added, r²SCAN+rVV10 was off by 0.27 eV on average (31% of their mean size), and too low in 2. On the same structures the error was 0.26 eV (30%) in HSE06-D3(BJ), 0.28 eV (33%) in rev-vdW-DF2, 0.48 eV (56%) in RPBE. Of 5 differences over 0.3 eV between those cases, r²SCAN+rVV10 had the right sign in 3, and was off by 0.45 eV (55%) on average. One reference was measured in supercritical CO₂, and one is our slope through two measured rates. No barrier of a metal precursor, or on a nitride, was checked. As a rough test of energies, one molecule's ligand exchanges in r²SCAN+rVV10 released this share of a whole cycle's measured heat, which includes the film's condensation: 72% for Al₂O₃. These checks, and any counts of repeated searches, are from calculations in our DFT code, another code. On our DFT code's structures for 81 cases, VASP's barriers and energies differed from that code's by a mean 0.016 eV in r²SCAN+rVV10 (1.4% of their mean size), by 0.009 eV or less in HSE06-D3(BJ) and RPBE (under 1%), and by 0.031 eV in rev-vdW-DF2 (3%). In the 38 quickest of 64 cases that were repeated whole, r²SCAN+rVV10's values differed by a median 0.013 eV (1%). But three of those searches ended with another path or site, and had values up to fourfold, or 1.5 eV, apart. RPBE has no dispersion term, so can put a state that dispersion binds, as it does a large adsorbed molecule, far too high. The methods' agreement is therefore also counted without it. A value “on a cluster” is a hybrid's on the slab, corrected to the named method on a cluster that is cut from it, and so isn't independent of that hybrid's."], "members": [{"member": "Ge", "r²SCAN+rVV10": -0.45, "CCSD(T) on a cluster": -0.51, "HSE06-D3(BJ)": -0.51, "rev-vdW-DF2": -0.39, "RPBE": 0.24, "ωB97M-V on a cluster": -0.51}, {"member": "Si", "r²SCAN+rVV10": -0.43, "CCSD(T) on a cluster": -0.47, "HSE06-D3(BJ)": -0.49, "rev-vdW-DF2": -0.39, "RPBE": 0.23, "ωB97M-V on a cluster": -0.47}, {"member": "Sn", "r²SCAN+rVV10": -0.5, "CCSD(T) on a cluster": -0.54, "HSE06-D3(BJ)": -0.55, "rev-vdW-DF2": -0.43, "RPBE": 0.27, "ωB97M-V on a cluster": -0.55}], "agreement": {"margin": 0.03, "all methods but CCSD(T) on a cluster and RPBE and ωB97M-V on a cluster": {"on_each_member's_sign": {"agree": 3, "disagree": 0}, "on_each_pair's_order": {"agree": 2, "disagree": 0, "too_close_to_tell": 1}}, "all methods": {"on_each_member's_sign": {"agree": 0, "disagree": 3}, "on_each_pair's_order": {"agree": 0, "disagree": 1, "too_close_to_tell": 2}}, "HSE06-D3(BJ) against r²SCAN+rVV10": {"on_each_member's_sign": {"agree": 3, "disagree": 0}, "on_each_pair's_order": {"agree": 2, "disagree": 0, "too_close_to_tell": 1}, "mean_difference": -0.0567, "mean_absolute_difference_as_percent_of_the_mean_size": 12.3, "mean_absolute_difference_in_changes_between_members_as_percent_of_their_mean_size": 14.3}, "rev-vdW-DF2 against r²SCAN+rVV10": {"on_each_member's_sign": {"agree": 3, "disagree": 0}, "on_each_pair's_order": {"agree": 2, "disagree": 0, "too_close_to_tell": 1}, "mean_difference": 0.0567, "mean_absolute_difference_as_percent_of_the_mean_size": 12.3, "mean_absolute_difference_in_changes_between_members_as_percent_of_their_mean_size": 42.9}, "CCSD(T) on a cluster against r²SCAN+rVV10": {"on_each_member's_sign": {"agree": 3, "disagree": 0}, "on_each_pair's_order": {"agree": 1, "disagree": 0, "too_close_to_tell": 2}, "mean_difference": -0.0467, "mean_absolute_difference_as_percent_of_the_mean_size": 10.1, "mean_absolute_difference_in_changes_between_members_as_percent_of_their_mean_size": 28.6}, "RPBE against r²SCAN+rVV10": {"on_each_member's_sign": {"agree": 0, "disagree": 3}, "on_each_pair's_order": {"agree": 0, "disagree": 1, "too_close_to_tell": 2}, "mean_difference": 0.707, "mean_absolute_difference_as_percent_of_the_mean_size": 153.6, "mean_absolute_difference_in_changes_between_members_as_percent_of_their_mean_size": 157.1}, "ωB97M-V on a cluster against r²SCAN+rVV10": {"on_each_member's_sign": {"agree": 3, "disagree": 0}, "on_each_pair's_order": {"agree": 2, "disagree": 0, "too_close_to_tell": 1}, "mean_difference": -0.05, "mean_absolute_difference_as_percent_of_the_mean_size": 10.9, "mean_absolute_difference_in_changes_between_members_as_percent_of_their_mean_size": 28.6}}}, {"quantity": "the reaction energy, in eV", "methods_and_checks": ["Plane-wave PAW DFT on slabs in VASP 6.6.1, with no zero-point terms. A learned potential proposed the structures, r²SCAN+rVV10 converged them, and any other method is a single point on those. This sort of step missed our check against measurements. Against 4 measured apparent activation energies, of silanes with silica's OH and of water with Al–CH₃, with zero-point terms added, r²SCAN+rVV10 was off by 0.27 eV on average (31% of their mean size), and too low in 2. On the same structures the error was 0.26 eV (30%) in HSE06-D3(BJ), 0.28 eV (33%) in rev-vdW-DF2, 0.48 eV (56%) in RPBE. Of 5 differences over 0.3 eV between those cases, r²SCAN+rVV10 had the right sign in 3, and was off by 0.45 eV (55%) on average. One reference was measured in supercritical CO₂, and one is our slope through two measured rates. No barrier of a metal precursor, or on a nitride, was checked. As a rough test of energies, one molecule's ligand exchanges in r²SCAN+rVV10 released this share of a whole cycle's measured heat, which includes the film's condensation: 72% for Al₂O₃. These checks, and any counts of repeated searches, are from calculations in our DFT code, another code. On our DFT code's structures for 81 cases, VASP's barriers and energies differed from that code's by a mean 0.016 eV in r²SCAN+rVV10 (1.4% of their mean size), by 0.009 eV or less in HSE06-D3(BJ) and RPBE (under 1%), and by 0.031 eV in rev-vdW-DF2 (3%). In the 38 quickest of 64 cases that were repeated whole, r²SCAN+rVV10's values differed by a median 0.013 eV (1%). But three of those searches ended with another path or site, and had values up to fourfold, or 1.5 eV, apart. RPBE has no dispersion term, so can put a state that dispersion binds, as it does a large adsorbed molecule, far too high. The methods' agreement is therefore also counted without it. A value “on a cluster” is a hybrid's on the slab, corrected to the named method on a cluster that is cut from it, and so isn't independent of that hybrid's."], "members": [{"member": "Ge", "r²SCAN+rVV10": -1.16, "CCSD(T) on a cluster": -1.22, "HSE06-D3(BJ)": -1.17, "rev-vdW-DF2": -1.09, "RPBE": -0.57, "ωB97M-V on a cluster": -1.22}, {"member": "Si", "r²SCAN+rVV10": -1.58, "CCSD(T) on a cluster": -1.69, "HSE06-D3(BJ)": -1.6, "rev-vdW-DF2": -1.48, "RPBE": -1.0, "ωB97M-V on a cluster": -1.67}, {"member": "Sn", "r²SCAN+rVV10": -1.3, "CCSD(T) on a cluster": -1.36, "HSE06-D3(BJ)": -1.31, "rev-vdW-DF2": -1.23, "RPBE": -0.69, "ωB97M-V on a cluster": -1.34}], "agreement": {"margin": 0.03, "all methods but CCSD(T) on a cluster and RPBE and ωB97M-V on a cluster": {"on_each_member's_sign": {"agree": 3, "disagree": 0}, "on_each_pair's_order": {"agree": 3, "disagree": 0}}, "all methods": {"on_each_member's_sign": {"agree": 3, "disagree": 0}, "on_each_pair's_order": {"agree": 3, "disagree": 0}}, "HSE06-D3(BJ) against r²SCAN+rVV10": {"on_each_member's_sign": {"agree": 3, "disagree": 0}, "on_each_pair's_order": {"agree": 3, "disagree": 0}, "mean_difference": -0.0133, "mean_absolute_difference_as_percent_of_the_mean_size": 1.0, "mean_absolute_difference_in_changes_between_members_as_percent_of_their_mean_size": 2.4}, "rev-vdW-DF2 against r²SCAN+rVV10": {"on_each_member's_sign": {"agree": 3, "disagree": 0}, "on_each_pair's_order": {"agree": 3, "disagree": 0}, "mean_difference": 0.08, "mean_absolute_difference_as_percent_of_the_mean_size": 5.9, "mean_absolute_difference_in_changes_between_members_as_percent_of_their_mean_size": 7.1}, "CCSD(T) on a cluster against r²SCAN+rVV10": {"on_each_member's_sign": {"agree": 3, "disagree": 0}, "on_each_pair's_order": {"agree": 3, "disagree": 0}, "mean_difference": -0.0767, "mean_absolute_difference_as_percent_of_the_mean_size": 5.7, "mean_absolute_difference_in_changes_between_members_as_percent_of_their_mean_size": 11.9}, "RPBE against r²SCAN+rVV10": {"on_each_member's_sign": {"agree": 3, "disagree": 0}, "on_each_pair's_order": {"agree": 3, "disagree": 0}, "mean_difference": 0.593, "mean_absolute_difference_as_percent_of_the_mean_size": 44.1, "mean_absolute_difference_in_changes_between_members_as_percent_of_their_mean_size": 7.1}, "ωB97M-V on a cluster against r²SCAN+rVV10": {"on_each_member's_sign": {"agree": 3, "disagree": 0}, "on_each_pair's_order": {"agree": 3, "disagree": 0}, "mean_difference": -0.0633, "mean_absolute_difference_as_percent_of_the_mean_size": 4.7, "mean_absolute_difference_in_changes_between_members_as_percent_of_their_mean_size": 11.9}}}]}